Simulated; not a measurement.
{"formula": "Au6Zn2Sn", "space_group": "C2/m", "property": "band gap", "method": {"name": "HSE06, without phonons or spin–orbit coupling", "program": "dft", "known_error": "In our tests HSE06 closed several narrow gaps, of up to 0.3 eV, and an optical one of 0.75 eV. A zero can also be false where the real crystal has a lower symmetry."}, "caution": "The crystal's structure or ground state is in some doubt; see the notes after the results.", "values": {"band_gap_eV": 0.0, "band_gap_with_spin_orbit_eV": null}, "structure": {"cell": {"a": 9.077, "b": 4.23, "c": 8.568, "beta": 86.61}, "sites": [["Au", "4i", 0.0661, 0, 0.3354], ["Au", "4i", 0.3684, 0, 0.4217], ["Au", "4i", 0.3086, 0, 0.0961], ["Zn", "4i", 0.2477, 0, 0.717], ["Sn", "2a", 0, 0, 0]], "relaxed_in": "r²SCAN", "starting_structure": "a calculated one from the Alexandria database"}, "ground_state": {"method": "r²SCAN", "program": "dft", "energy_above_hull_meV_per_atom": 73, "band_gap_eV": 0.0, "band_gap_with_spin_orbit_eV": 0.0, "magnetic_order": "none"}, "notes_on_the_results": {"notes": ["HSE06 with spin–orbit coupling wasn't run, since so plain a metal would have no gap with it either.", "The remaining notes are on the crystal's structure and ground state.", "The crystal's relaxation moved far from the starting structure."]}, "run_times": {"this_property": ["HSE06 single point with band energies (9 atoms, 108 k-points, bands at 9 k-points): 48 s on 16 vCPUs (Intel Xeon)."]}}